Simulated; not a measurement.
{"series": "Ions by the loss of Cl from GeMeClₙ, in the gas", "what_changes": "the number of Cl ligands, n", "about": "These values are gathered from the members' own records, and the series may have further members that aren't given here. A pair of members is compared in the methods that have both. The methods disagree on it if two put it in opposite orders, each by more than any stated margin, and it's otherwise too close to tell if one is within that margin. Signs are counted likewise. A percentage is null where the mean size is within the margin. Agreement between methods doesn't show that they're right.", "quantities": [{"quantity": "the threshold at 0 K of dissociative attachment, with the electron on what is lost, in eV", "methods_and_checks": ["A threshold is the least energy that an electron has to bring for the parts at rest, with no barrier or resonance calculated, and a negative one means that the step gives out energy. Single points in PySCF, in a triple-zeta basis with diffuse functions (quadruple zeta for CCSD(T)), on ωB97X-D3(BJ) structures, with a shared spin–orbit shift and, unless the value is vertical, zero-point energy. A member may never have been made. Each ion has the lowest form that any start reached. Other isomers weren't searched for, and may lie lower. Thresholds of attachment aren't checked against measurements."], "members": [{"member": "e⁻ + GeMeCl → GeMe + Cl⁻", "ωB97M-V": 0.59, "PBE0-D3(BJ)": 0.64, "r²SCAN-D4": 0.62, "B2GP-PLYP-D3(BJ)": 0.63, "CCSD(T)": 0.6}, {"member": "e⁻ + GeMeCl2 → GeMeCl + Cl⁻", "ωB97M-V": -1.02, "PBE0-D3(BJ)": -0.8, "r²SCAN-D4": -0.74, "B2GP-PLYP-D3(BJ)": -0.9, "CCSD(T)": -0.97}, {"member": "e⁻ + GeMeCl3 → GeMeCl2 + Cl⁻", "ωB97M-V": 0.43, "PBE0-D3(BJ)": 0.45, "r²SCAN-D4": 0.37, "B2GP-PLYP-D3(BJ)": 0.5, "CCSD(T)": 0.54}], "agreement": {"margin": 0.05, "all methods": {"on_each_member's_sign": {"agree": 3, "disagree": 0}, "on_each_pair's_order": {"agree": 3, "disagree": 0}}, "PBE0-D3(BJ) against ωB97M-V": {"on_each_member's_sign": {"agree": 3, "disagree": 0}, "on_each_pair's_order": {"agree": 3, "disagree": 0}, "mean_difference": 0.0967, "mean_absolute_difference_as_percent_of_the_mean_size": 14.2, "mean_absolute_difference_in_changes_between_members_as_percent_of_their_mean_size": 12.4}, "r²SCAN-D4 against ωB97M-V": {"on_each_member's_sign": {"agree": 3, "disagree": 0}, "on_each_pair's_order": {"agree": 3, "disagree": 0}, "mean_difference": 0.0833, "mean_absolute_difference_as_percent_of_the_mean_size": 18.1, "mean_absolute_difference_in_changes_between_members_as_percent_of_their_mean_size": 21.1}, "B2GP-PLYP-D3(BJ) against ωB97M-V": {"on_each_member's_sign": {"agree": 3, "disagree": 0}, "on_each_pair's_order": {"agree": 3, "disagree": 0}, "mean_difference": 0.0767, "mean_absolute_difference_as_percent_of_the_mean_size": 11.3, "mean_absolute_difference_in_changes_between_members_as_percent_of_their_mean_size": 5.0}, "CCSD(T) against ωB97M-V": {"on_each_member's_sign": {"agree": 3, "disagree": 0}, "on_each_pair's_order": {"agree": 3, "disagree": 0}, "mean_difference": 0.0567, "mean_absolute_difference_as_percent_of_the_mean_size": 8.3, "mean_absolute_difference_in_changes_between_members_as_percent_of_their_mean_size": 6.2}}}, {"quantity": "the threshold at 0 K of dissociative ionisation, in eV", "methods_and_checks": ["A threshold is the least energy that an electron has to bring for the parts at rest, with no barrier or resonance calculated, and a negative one means that the step gives out energy. Single points in PySCF, in a triple-zeta basis with diffuse functions (quadruple zeta for CCSD(T)), on ωB97X-D3(BJ) structures, with a shared spin–orbit shift and, unless the value is vertical, zero-point energy. A member may never have been made. Each ion has the lowest form that any start reached. Other isomers weren't searched for, and may lie lower. The check that follows covers only the members that are marked as within it. On 16 measured thresholds of dissociative ionisation (of halomethanes, three hydrides and three carbonyls), ωB97M-V is off by a mean of 0.25 eV (2.1%), which passes the limit of 3% that was set beforehand, as do its trends."], "members": [{"member": "e⁻ + GeMeCl → GeMe⁺ + Cl + 2 e⁻", "ωB97M-V": 11.07, "PBE0-D3(BJ)": 11.17, "r²SCAN-D4": 11.31, "B2GP-PLYP-D3(BJ)": 11.09, "CCSD(T)": 11.13}, {"member": "e⁻ + GeMeCl2 → GeMeCl⁺ + Cl + 2 e⁻", "ωB97M-V": 11.35, "PBE0-D3(BJ)": 11.4, "r²SCAN-D4": 11.46, "B2GP-PLYP-D3(BJ)": 11.35, "CCSD(T)": 11.42}, {"member": "e⁻ + GeMeCl3 → GeMeCl2⁺ + Cl + 2 e⁻", "ωB97M-V": 11.67, "PBE0-D3(BJ)": 11.64, "r²SCAN-D4": 11.69, "B2GP-PLYP-D3(BJ)": 11.64, "CCSD(T)": 11.71}], "agreement": {"margin": 0.05, "all methods": {"on_each_member's_sign": {"agree": 3, "disagree": 0}, "on_each_pair's_order": {"agree": 3, "disagree": 0}}, "PBE0-D3(BJ) against ωB97M-V": {"on_each_member's_sign": {"agree": 3, "disagree": 0}, "on_each_pair's_order": {"agree": 3, "disagree": 0}, "mean_difference": 0.04, "mean_absolute_difference_as_percent_of_the_mean_size": 0.5, "mean_absolute_difference_in_changes_between_members_as_percent_of_their_mean_size": 21.7}, "r²SCAN-D4 against ωB97M-V": {"on_each_member's_sign": {"agree": 3, "disagree": 0}, "on_each_pair's_order": {"agree": 3, "disagree": 0}, "mean_difference": 0.123, "mean_absolute_difference_as_percent_of_the_mean_size": 1.1, "mean_absolute_difference_in_changes_between_members_as_percent_of_their_mean_size": 36.7}, "B2GP-PLYP-D3(BJ) against ωB97M-V": {"on_each_member's_sign": {"agree": 3, "disagree": 0}, "on_each_pair's_order": {"agree": 3, "disagree": 0}, "mean_difference": -0.00333, "mean_absolute_difference_as_percent_of_the_mean_size": 0.1, "mean_absolute_difference_in_changes_between_members_as_percent_of_their_mean_size": 8.3}, "CCSD(T) against ωB97M-V": {"on_each_member's_sign": {"agree": 3, "disagree": 0}, "on_each_pair's_order": {"agree": 3, "disagree": 0}, "mean_difference": 0.0567, "mean_absolute_difference_as_percent_of_the_mean_size": 0.5, "mean_absolute_difference_in_changes_between_members_as_percent_of_their_mean_size": 5.0}}}, {"quantity": "the threshold at 0 K of dissociative attachment, with the electron on what remains, in eV", "methods_and_checks": ["A threshold is the least energy that an electron has to bring for the parts at rest, with no barrier or resonance calculated, and a negative one means that the step gives out energy. Single points in PySCF, in a triple-zeta basis with diffuse functions (quadruple zeta for CCSD(T)), on ωB97X-D3(BJ) structures, with a shared spin–orbit shift and, unless the value is vertical, zero-point energy. A member may never have been made. Each ion has the lowest form that any start reached. Other isomers weren't searched for, and may lie lower. Thresholds of attachment aren't checked against measurements."], "members": [{"member": "e⁻ + GeMeCl → GeMe⁻ + Cl", "ωB97M-V": 3.46, "PBE0-D3(BJ)": 3.31, "r²SCAN-D4": 3.23, "B2GP-PLYP-D3(BJ)": 3.39, "CCSD(T)": 3.3}, {"member": "e⁻ + GeMeCl2 → GeMeCl⁻ + Cl", "ωB97M-V": 1.6, "PBE0-D3(BJ)": 1.68, "r²SCAN-D4": 1.71, "B2GP-PLYP-D3(BJ)": 1.63, "CCSD(T)": 1.55}, {"member": "e⁻ + GeMeCl3 → GeMeCl2⁻ + Cl", "ωB97M-V": 1.1, "PBE0-D3(BJ)": 1.2, "r²SCAN-D4": 1.19, "B2GP-PLYP-D3(BJ)": 1.17, "CCSD(T)": 1.16}], "agreement": {"margin": 0.05, "all methods": {"on_each_member's_sign": {"agree": 3, "disagree": 0}, "on_each_pair's_order": {"agree": 3, "disagree": 0}}, "PBE0-D3(BJ) against ωB97M-V": {"on_each_member's_sign": {"agree": 3, "disagree": 0}, "on_each_pair's_order": {"agree": 3, "disagree": 0}, "mean_difference": 0.01, "mean_absolute_difference_as_percent_of_the_mean_size": 5.4, "mean_absolute_difference_in_changes_between_members_as_percent_of_their_mean_size": 10.6}, "r²SCAN-D4 against ωB97M-V": {"on_each_member's_sign": {"agree": 3, "disagree": 0}, "on_each_pair's_order": {"agree": 3, "disagree": 0}, "mean_difference": -0.01, "mean_absolute_difference_as_percent_of_the_mean_size": 7.0, "mean_absolute_difference_in_changes_between_members_as_percent_of_their_mean_size": 14.4}, "B2GP-PLYP-D3(BJ) against ωB97M-V": {"on_each_member's_sign": {"agree": 3, "disagree": 0}, "on_each_pair's_order": {"agree": 3, "disagree": 0}, "mean_difference": 0.01, "mean_absolute_difference_as_percent_of_the_mean_size": 2.8, "mean_absolute_difference_in_changes_between_members_as_percent_of_their_mean_size": 5.9}, "CCSD(T) against ωB97M-V": {"on_each_member's_sign": {"agree": 3, "disagree": 0}, "on_each_pair's_order": {"agree": 3, "disagree": 0}, "mean_difference": -0.05, "mean_absolute_difference_as_percent_of_the_mean_size": 4.4, "mean_absolute_difference_in_changes_between_members_as_percent_of_their_mean_size": 9.3}}}]}